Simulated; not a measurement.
{"formula": "TlAlBr4", "space_group": "P2/c", "property": "refractive index and optical absorption", "method": {"name": "r²SCAN+rVV10 by independent particles, moved to HSE06's gap, without excitons, local fields, phonons or spin–orbit coupling", "program": "dft", "known_error": "In our tests on 54 crystals with direct gaps over 1.2 eV, it missed the refractive index measured below the gap by 3% on average, while Abbe numbers were about a quarter too high, and absorption near the edge was often only half the measured."}, "notes": ["If p, d or f levels of Tl form a band edge, spin–orbit coupling mixes them, which can brighten a weak or forbidden transition, though not one that parity forbids, and can shrink the spread between polarisations.", "The onsets share the error of HSE06's gap. In our tests on ten halides of Tl or Pb, HSE06 without spin–orbit coupling missed the measured gap by 0.3 eV on average, either way.", "In our tests on five halides of Tl or Pb, HSE06's gap with the coupling was 0.4 to 1.0 eV narrower than the measured one.", "The remaining notes are on the crystal's structure and ground state.", "Without spin–orbit coupling, the gap in r²SCAN+rVV10 of a halide of Tl or Pb is typically about 10% too narrow.", "With spin–orbit coupling a gap in r²SCAN+rVV10 is usually too narrow, so it needn't be nearer the real one than the gap without."], "caution": "Some of these results are doubtful; see the notes after them.", "structure": {"cell": {"a": 8.583, "b": 7.377, "c": 13.104, "beta": 106.31}, "sites": [["Tl", "2e", 0, 0.1061, 0.25], ["Tl", "2f", 0.5, 0.6372, 0.25], ["Al", "4g", 0.2885, 0.2162, 0.0468], ["Br", "4g", 0.1545, 0.4264, 0.123], ["Br", "4g", 0.2019, 0.2554, 0.864], ["Br", "4g", 0.2168, 0.0704, 0.5892], ["Br", "4g", 0.436, 0.2654, 0.3933]], "relaxed_in": "r²SCAN+rVV10", "starting_structure": "a calculated one from the Materials Project"}, "values": {"refractive_index_at_long_wavelengths": 1.89, "electronic_permittivity": 3.56, "refractive_index_at_589_nm": 1.93, "refractive_index_at_589_nm_by_polarisation": {"at 30° from c": 1.91, "along b": 1.94, "at 14° from a": 1.95}, "birefringence_at_long_wavelengths": 0.033, "birefringence_at_589_nm": 0.037, "abbe_number": 27, "onset_of_direct_absorption_at_1_per_μm_eV": 5.18, "onset_above_band_gap_eV": 0.22, "onset_of_direct_absorption_at_10_per_μm_eV": 5.46, "direct_absorption_at_589_nm_per_μm": 0, "efficiency_of_an_ideal_solar_cell_0.5_μm_thick_by_direct_absorption_percent": 0.0}, "ground_state": {"method": "r²SCAN+rVV10", "program": "dft", "energy_above_hull_meV_per_atom": 0, "magnetic_order": "none"}, "notes_on_the_results": {"notes": ["Every transition is moved up by 0.55 eV, which makes the least direct gap 4.96 eV, as in HSE06. That is also its band gap.", "The transition across r²SCAN+rVV10's least direct gap, at Γ, is weak: its Kane energy 2|p|²/m is 0.22 eV, as a mean over polarisations. The first transition at that point whose mean Kane energy is 1 eV or more lies 0.62 eV higher.", "Some polarisation reaches 1 per μm at 5.10 eV, and at 5.29 eV all of them do, a spread of 0.18 eV. The first polarisation lies at 48° from a and the last along b, 90° apart.", "Up to 12 eV, the mean ε₂, smoothed, has peaks of 5.8 at 6.4 eV, 4.6 at 8.5 eV and 4.3 at 10.4 eV.", "Spin–orbit coupling, which is left out, narrows the least direct gap by 0.34 eV, and may move the onsets by as much."]}, "run_times": {"this_property": ["HSE06 single point with band energies (24 atoms, 8 k-points, bands at 5 k-points): 30 s on 32 vCPUs (AMD EPYC).", "r²SCAN+rVV10 single point with independent-particle optics, 2 runs (24 atoms, 24 k-points): 21 s (1 k-point for the optics, 65 empty bands) and 5.7 min (137 empty bands) on 16 vCPUs (AMD EPYC).", "Together these used 1.9 vCPU-hours."]}}